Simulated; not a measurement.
{"formula": "Sm2Be2GeO7", "space_group": "P-42_1m", "property": "band gap", "method": {"name": "HSE06, without phonons or spin–orbit coupling", "program": "our DFT code"}, "notes": ["HSE06's band edges were sought on its k-mesh, at points where the ground state's bands lie at or near their edges, and where its own levels pointed to a narrower gap. So a place that symmetry doesn't fix is usually taken from those bands, and is only rough.", "Real 4f levels can lie within the gap, and absorb light below it.", "Coordinates of k are in the reciprocal axes of the conventional cell.", "The remaining notes are on the crystal's structure and ground state.", "Sm is calculated as trivalent, with its 4f electrons held in the core, so their moment and levels are left out. Its PAW file is pslibrary's, regenerated with an added f projector that was set by agreement with VASP.", "Sm's empty 4f level may really lie below the conduction band, and narrow the gap."], "values": {"band_gap_eV": 6.31, "gap_type": "indirect, but nearly direct", "valence_top_at": "near k = (0.29, 0.26, 0.5)", "conduction_bottom_at": "Γ", "least_direct_gap_eV": 6.34, "least_direct_gap_at": "Γ"}, "structure": {"cell": {"a": 7.504, "c": 4.849}, "sites": [["Sm", "4e", 0.1589, 0.6589, 0.4955], ["Be", "4e", 0.3659, 0.8659, 0.0434], ["Ge", "2a", 0, 0, 0], ["O", "2c", 0, 0.5, 0.8239], ["O", "4e", 0.358, 0.858, 0.7183], ["O", "8f", 0.0789, 0.1724, 0.7911]], "relaxed_in": "r²SCAN", "starting_structure": "a measured one from the Crystallography Open Database"}, "ground_state": {"method": "r²SCAN", "program": "our DFT code", "energy_above_hull_meV_per_atom": 0, "band_gap_eV": 5.26, "magnetic_order_without_4f_moments": "none"}, "notes_on_the_results": {"on_the_method": {"known_error": "In our tests on 19 crystals other than halides to which it gave over 6 eV, HSE06 missed the measured gap, mostly an edge of absorption, by 0.65 eV on average, and was usually too narrow."}}, "run_times": {"this_property": ["Our DFT code, HSE06 single point with band energies (24 atoms, 36 k-points, bands at 5 k-points): 2.6 min on 16 vCPUs (AMD EPYC)."]}}